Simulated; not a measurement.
{"formula": "Y4BiSeS2", "space_group": "P2/m", "property": "optical response and colour of a metal", "method": {"name": "r²SCAN", "program": "dft", "known_error": "In our tests on 21 metals, its reflectance near 633 nm missed the measured one by 4 percentage points in the median, but by 19 to 28 in copper, TiN and AuAl₂, and in an earlier test by 38 in VN."}, "notes": ["The spectrum is that of independent particles, without local fields or spin–orbit coupling. The free electrons' damping isn't calculated, but taken as 0.1 eV. The transitions between bands are smeared by 0.1 eV, and their lifetimes, which would smooth peaks and dips, are left out.", "A reflectance is a flat surface's at normal incidence, and the colour is that of its mirror reflection in daylight. They and ε are means over polarisations. The film is free-standing and has that mean ε, and the sunlight is AM1.5G. The sphere is far smaller than the wavelength, and a value for a range is a mean over photon energy. The dip is the lowest clear local minimum from 390 to 750 nm, and its place is only rough.", "The lowest plasmon is taken as the first energy at which ε₁ rises through zero with an ε₂ under 2, or under 5 if that zero is sharp. The strongest peak of energy loss can lie far higher. Over 8 eV ε₁ often grazes zero, so the plasmon can be many eV wide, and another zero could have counted. Its energy hasn't been tested against measurement."], "values": {"unscreened_plasma_energy_of_free_electrons_eV": 3.25, "least_unscreened_plasma_energy_over_polarisations_eV": 2.58, "polarisation_of_plasmon_and_onset": "in the direction in which the crystal conducts best", "lowest_plasmon_eV": 16.53, "interband_onset_eV": null, "reflectance_percent": {"450 nm": 29, "550 nm": 30, "633 nm": 38, "650 nm": 40}, "permittivity_at_633_nm": {"ε1": 0.35, "ε2": 8.1}, "dip_in_reflectance": {"wavelength_nm": 520, "reflectance_percent": 28}, "interband_ε2": {"0.5 eV": 40, "0.75 eV": 25, "1 eV": 15, "1.25 eV": 15, "1.5 eV": 12, "2 eV": 7.7, "3 eV": 7.0, "5 eV": 6.3}, "colour_CIELAB": {"L*": 63, "a*": 7, "b*": 3, "C*": 8}, "sunlight_absorbed_by_an_opaque_piece_percent": 54, "daylight_through_a_10_nm_film_percent": 52, "width_of_hyperbolic_range_eV": 0.01, "absorption_of_a_small_sphere_in_water_um2_per_um3": {"400 to 700 nm": 21, "700 to 1350 nm": 10}, "mean_interband_ε2_from_800_to_2500_nm": 20}, "structure": {"cell": {"a": 7.053, "b": 4.069, "c": 7.168, "beta": 109.07}, "sites": [["Y", "2m", 0.2499, 0, 0.7242], ["Y", "2n", 0.2704, 0.5, 0.2832], ["Bi", "1a", 0, 0, 0], ["Se", "1e", 0.5, 0.5, 0], ["S", "1f", 0, 0.5, 0.5], ["S", "1g", 0.5, 0, 0.5]], "relaxed_in": "r²SCAN", "starting_structure": "a calculated one from the Alexandria database"}, "ground_state": {"method": "r²SCAN", "program": "dft", "energy_above_hull_meV_per_atom": 53, "magnetic_order": "none"}, "notes_on_the_results": {"notes": ["The free electrons' plasma energy is 3.25 eV (3.7 at 3° from a, 3.3 along b and 2.6 nearly perpendicular to the ab plane). The plasmon is given for light polarised in the direction in which the crystal conducts best. That polarisation's ε₁ first rises through zero at 2.06 eV, but with an ε₂ of 5.8 that is too damped to count as a plasmon. The lowest zero that is sharp, or has little loss, is the plasmon at 16.53 eV.", "Up to 8 eV, the mean ε₂ of the transitions between bands has a local peak of 7.1 at 6.5 eV. For light polarised in the direction in which the crystal conducts best, the ε₂ of the transitions between bands is already over 1 at 0.3 eV, the lowest energy that is looked at, so no onset is given. A clear window, in which it stays under 1 just above the plasmon, is looked for only where the plasmon lies under 5 eV.", "At 633 nm, by axis, ε is −0.89 + 6.7i at 19° from a, −0.64 + 5.8i along b and 2.6 + 12i at 38° from c. Depending on the polarisation, the reflectance runs from 36 to 42%, a contrast of 6 points.", "Between 0.5 and 5 eV, a small sphere of it in water absorbs with its most prominent peak at 2.04 eV, where its cross-section for each volume is 24 μm² per μm³ and ε is −0.03 + 5.5i for the polarisation that absorbs most. By 5 eV that cross-section has risen further, to 41. The sphere's plasmon needs ε₁ near −3.5 and a small ε₂.", "From 0.71 eV to 2.07 eV, ε₁ is negative for one polarisation and positive for another, and that is the widest of several such stretches. But to count as hyperbolic it has to be larger in size than ε₂ in both, and no such range is 0.05 eV wide. Within that stretch it comes nearest at 1.08 eV, where ε is −17 + 17i along b and 17 + 9.9i perpendicular to the ab plane."]}, "run_times": {"this_property": ["r²SCAN single point with independent-particle optics (8 atoms, 324 k-points, 119 bands, k·p interpolation between the k-points): 2.7 min on 4 vCPUs (AMD EPYC)."]}}